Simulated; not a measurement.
{"formula": "YAuGe", "space_group": "P6_3mc", "property": "relaxed structure and ground state", "method": {"name": "PBE", "program": "dft", "in_general": "The crystal is relaxed with density functional theory in a plane-wave PAW code, using PBE, a GGA functional, with spin. DFT starts from a learned potential's guess (PET-MAD or PET-OMat) where that lies near the starting structure, and from the starting structure too where the guess goes far. A few collinear magnetic orders are tried wherever a moment survives, and the relaxation keeps the starting symmetry unless such an order lowers it. All this is at 0 K, for perfectly ordered crystals, without zero-point energy, spin–orbit coupling, a Hubbard U or long-range dispersion forces."}, "values": {"volume_Å3_per_atom": 21.23, "density_g_per_cm3": 9.35, "formation_energy_eV_per_atom": -0.855, "band_gap_eV": 0.0, "magnetic_order": "none"}, "structure": {"cell": {"a": 4.471, "c": 7.357}, "sites": [["Y", "2a", 0, 0, 0], ["Au", "2b", "1/3", "2/3", 0.213], ["Ge", "2b", "1/3", "2/3", 0.7928]], "relaxed_in": "PBE", "starting_structure": "a measured one from the Crystallography Open Database", "before_relaxation": {"space_group": "P6_3mc", "cell": {"a": 4.41, "c": 7.309}, "sites": [["Y", "2a", 0, 0, 0], ["Au", "2b", "1/3", "2/3", 0.2159], ["Ge", "2b", "1/3", "2/3", 0.7909]]}}, "measured": ["Measured at an unlisted temperature: a = 4.410 Å and c = 7.309 Å (Schnelle et al., Journal of Physics Condensed Matter, 1997; COD 1510171). The relaxed volume is 3.5% larger. In the measured cell, the relaxed fractional coordinates put every atom within 0.02 Å of its measured place."], "notes_on_the_results": {"notes": ["Relaxed YAuGe: space group P6_3mc, 6 atoms in the primitive cell, 21.23 Å³ per atom, 9.35 g/cm³", "Neighbours: Y has 6 Ge (3 at 3.00 and 3 at 3.36 Å), 6 Au (3 at 3.02 and 3 at 3.34 Å) and 2 Y at 3.68 Å. Au has 4 Ge (3 at 2.65 and 1 at 3.09 Å) and 6 Y (3 at 3.02 and 3 at 3.34 Å). Ge has 4 Au (3 at 2.65 and 1 at 3.09 Å) and 6 Y (3 at 3.00 and 3 at 3.36 Å).", "Formation energy: −0.855 eV per atom, from hcp Y (space group P6_3/mmc), fcc Au (space group Fm-3m) and Ge (space group Fd-3m).", "Magnetism: no moments. No lower state came from starting with parallel spins.", "Band gap (PBE): none, as the valence and conduction bands overlap, by at least 0.39 eV. The density of states at the Fermi level, averaged over about 0.1 eV, is 0.15 per eV per atom."]}, "run_times": {"this_calculation": ["PBE single point, 5 runs (6 atoms): from 9 s (75 k-points, spin-polarised) to 16 s (847 k-points) on 4 vCPUs (Intel Xeon), summing to 59 s.", "PBE relaxation (6 atoms, 405 k-points, 7 steps): 26 s on 4 vCPUs (Intel Xeon).", "PBE single point with band energies, 3 runs (6 atoms, 486 k-points): from 13 s (bands at 13 k-points) to 44 s (bands at 470 k-points) on 4 vCPUs (Intel Xeon), summing to 84 s.", "Together these used 11 vCPU-minutes."]}}